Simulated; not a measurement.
{"formula": "BiOBr", "space_group": "P4/nmm", "property": "the band gap in LAK, TASK, mTASK or HLE17, semilocal stand-ins for a hybrid", "method": {"name": "a meta-GGA made for gaps, starting from the crystal as relaxed in r²SCAN+rVV10", "program": "VASP 6.6.1", "settings": {"functional": "HLE17"}, "run_in": "HLE17", "in_general": "Each meta-GGA is self-consistent on the ground state's structure and magnetic order, without spin–orbit coupling. In our tests against measured gaps, mean errors for s–p semiconductors and wide-gap insulators were: TASK +0.1 and −0.5 eV, mTASK +0.4 and +0.5, LAK −0.2 and −2.4, HLE17 −0.3 and −1.7, and r²SCAN −0.6 and −2.5. All were low for oxides with empty d shells, and TASK averaged −0.7 in oxides and fluorides. VASP gives the levels, and our own scripts find the band edges. Any check in GPAW calls Libxc through a wrapper of our own for LAK and HLE17, and makes some of its PAW files afresh.", "caveats": ["HLE17's authors scaled its exchange and correlation empirically, partly to match semiconductors' measured band gaps, and this crystal may have been among those used."]}, "values": {"band_gap_in_HLE17_in_eV": 2.91, "excess_of_the_least_direct_gap_over_the_band_gap_in_HLE17_in_eV": 0.1}, "structure": {"origin_choice": 2, "cell": {"a": 3.919, "c": 8.161}, "sites": [["Bi", "2c", 0.25, 0.25, 0.1525], ["O", "2a", 0.75, 0.25, 0], ["Br", "2c", 0.25, 0.25, 0.6576]], "relaxed_in": "r²SCAN+rVV10", "starting_structure": "a measured one from the Crystallography Open Database"}, "notes_on_the_results": {"notes": ["Band gap in HLE17, by VASP, on the structure that r²SCAN+rVV10 gave: 2.91 eV, indirect, from a point near k = (0.4, 0, 0.5) to Z. The least direct gap is 3.02 eV, at Z. Here k is in the reciprocal axes of the conventional cell.", "Band gap in r²SCAN+rVV10 itself, by our DFT code in the ground state: 2.51 eV, indirect, from a point near k = (0.4, 0, 0.5) to Z."]}, "run_times": {"this_calculation": ["VASP, HLE17 ground state and band-edge search (6 atoms, 64 k-points): 58 s on 16 vCPUs (Intel Xeon)."]}}